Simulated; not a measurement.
{"formula": "KHF2", "space_group": "I4/mcm", "property": "relaxed structure and ground state", "method": {"name": "BEEF-vdW", "program": "VASP 6.6.1", "in_general": "The crystal is relaxed with density functional theory in VASP, a plane-wave PAW code, using BEEF-vdW, a nonlocal van der Waals functional that was trained on molecules, solids and surfaces, with spin. DFT starts from a learned potential's guess (PET-MAD or PET-OMat) where that lies near the starting structure, and from the starting structure too where the guess goes far. A few collinear magnetic orders are tried wherever a moment survives, and the relaxation keeps the starting symmetry unless such an order lowers it. All this is at 0 K, for perfectly ordered crystals, without zero-point energy, spin–orbit coupling or a Hubbard U. VASP gives the energies, forces and stresses, and our own optimiser moves the atoms and the cell, with the stress corrected for the finite cutoff."}, "values": {"volume_Å3_per_atom": 14.89, "density_g_per_cm3": 2.18, "formation_energy_eV_per_atom": -2.338, "band_gap_eV": 6.88, "least_direct_gap_eV": 6.93, "magnetic_order": "none"}, "structure": {"cell": {"a": 5.837, "c": 6.991}, "sites": [["K", "4a", 0, 0, 0.25], ["H", "4d", 0, 0.5, 0], ["F", "8h", 0.1393, 0.6393, 0]], "relaxed_in": "BEEF-vdW", "starting_structure": "a measured one from the Crystallography Open Database", "before_relaxation": {"space_group": "I4/mcm", "cell": {"a": 5.67, "c": 6.81}, "sites": [["K", "4a", 0, 0, 0.25], ["H", "4d", 0, 0.5, 0], ["F", "8h", 0.1408, 0.6408, 0]]}}, "measured": ["Measured at an unlisted temperature: a = 5.670 Å and c = 6.810 Å (Peterson and Levy, The Journal of Chemical Physics, 1952; COD 1009029). The relaxed volume is 8.8% larger. In the measured cell, the relaxed fractional coordinates put every atom within 0.02 Å of its measured place."], "notes_on_the_results": {"notes": ["Relaxed KHF₂: space group I4/mcm, 8 atoms in the primitive cell, 14.89 Å³ per atom, 2.18 g/cm³", "Neighbours: K has 8 F at 2.85 Å [KF₈ square antiprism]. H has 2 F at 1.15 Å (180° apart). F has 1 H at 1.15 Å and 4 K at 2.85 Å. The shortest K–K distance is 3.50 Å.", "Formation energy: −2.338 eV per atom, from bcc K (space group Im-3m), H₂ molecules and F₂ molecules.", "Magnetism: no moments survive from a start with parallel spins.", "Band gap (BEEF-vdW): 6.88 eV, indirect, from the zone-boundary point k = (0, 0, 1) to Γ. The least direct gap is 6.93 eV, at Γ. Here k is in the reciprocal axes of the conventional cell."]}, "run_times": {"this_calculation": ["VASP, BEEF-vdW single point, 2 runs (8 atoms): 29 s (75 k-points, spin-polarised, light settings) and 43 s (192 k-points) on 16 vCPUs (AMD EPYC).", "The learned potential PET-OMat, finite-difference Hessian to precondition DFT's relaxation (8 atoms): 12 s on 4 vCPUs (AMD EPYC).", "VASP, BEEF-vdW relaxation (8 atoms, 75 k-points, 4 steps): 95 s on 16 vCPUs (AMD EPYC).", "VASP, BEEF-vdW single point with band energies (8 atoms, 72 k-points, bands at 77 k-points): 53 s on 16 vCPUs (AMD EPYC).", "Together these used 59 vCPU-minutes."]}}